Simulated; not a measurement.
{"material": "amorphous SiO₂/largely crystalline HfO₂ with an oxide layer of 75% Ge and 25% Al", "family": "dipole layers between amorphous silica and largely crystalline hafnia", "design": {"dopant": "Ge", "codopant": "Al", "share": 25}, "added_cations_1e14_per_cm2": {"Al": 1.81, "Ge": 5.44}, "method": "Learned potentials made this structure. NEP89 quenched the two films, and PET-MAD relaxed them, and then, with every mass set to 25 u, melted the middle of the stack at 5000 K, held it at 3200 K for 4.5 ps, cooled it to 1400 K in 9 ps and then to 100 K, and relaxed it. r²SCAN at 500 eV (PAW, Γ point, dipole correction) then relaxed it for up to 12 steps, towards 0.12 eV/Å. Atoms tagged 0 stayed where the potentials put them, and those tagged 2 moved as one body. The undoped stacks' and crystalline oxides' values were calculated beforehand in the DFT code, with the same PAW files. A threshold shift is the vacuum step of a blank, which is the same stack with a layer of HfO₂, less this stack's.", "check_against_measurements": "This method missed its check: for six elements, differences between mean shifts were 0.32 V off, where 0.25 was allowed and predicting no change gives 0.44. That supports a large change's direction, and not its size. The other quantities are unchecked. Measured with Al alone, in other stacks: +40 mV for each 10¹⁴/cm² (Suarez-Segovia et al., IEEE Electron Device Letters), and +0.12 V for 0.56 nm of its oxide (Zheng et al., IEEE Transactions on Electron Devices, 2022). No measured shift was compared for Ge.", "limits": "There is no silicon channel, gate metal or fixed charge, and the layer was put at the interface by hand. The potentials have no explicit long-range electrostatics. PET-MAD's energies favour large dipoles more than r²SCAN's do, so it probably exaggerates differences between layers. The slab's free faces can set its gap. The melt's height is fixed by an assumed volume for each oxide, which the added thickness mostly repeats.", "note": "This is one small glass. Its step scatters from glass to glass by 0.6 to 1.2 V, depending on the layer, so only the mean of many is a prediction. A state's shares are as the DFT code divides it among the atoms, and another division would give other shares.", "zero_of_the_shifts": "The blank only adds HfO₂ to HfO₂, which should shift nothing, yet its vacuum step lies 0.26 ± 0.05 V from that of the stack with no layer, for an unknown cause. So the zero of these shifts is unsure by about that much, and those from the blank were mostly more negative than the measured ones.", "threshold_shift_of_all_cells_V": {"mean": 0.017, "standard_error": 0.077, "cells": 126, "mean_from_the_stack_with_no_layer": 0.277}, "r2SCAN": {"vacuum_step_hafnia_less_silica_eV": -1.75, "slab_gap_eV": 4.335, "highest_filled_state_shares": {"O": 0.95, "Si": 0.0, "Hf": 0.05, "Ge": 0.0, "Al": 0.0}, "lowest_empty_state_shares": {"O": 0.61, "Si": 0.04, "Hf": 0.2, "Ge": 0.14, "Al": 0.01}, "threshold_shift_V": -0.074, "largest_force_left_eV_per_angstrom": 0.052, "dopants": {"Al": {"effective_coordination_number": 4.32, "oxygen_bond_angstrom": 1.802, "share_of_its_oxygens_on_Si": 0.33, "share_of_its_oxygens_on_Hf": 0.78}, "Ge": {"effective_coordination_number": 4.16, "oxygen_bond_angstrom": 1.768, "share_of_its_oxygens_on_Si": 0.52, "share_of_its_oxygens_on_Hf": 0.43}}, "Si_O_Si_bridges": 39, "oxygens_on_one_Si": 18, "O_O_bonds": 0}, "structure_from_the_learned_potentials": {"cell_angstrom": [10.5, 10.5, 29.0], "elements": "O Si O O O O O O Si Si O O O Si O O O Si O O Si O O O Si Si O Si Si Si Si O O O O O O Si Si O Si O Si O O O O O Si Si O O O Si O O O Si O O Si O Si O O Si Si O O O O O Hf O O O Hf O O O O O O O O O Hf O Hf O O O O O O O Hf O O O O O Hf O Hf O O O Hf O Hf Hf Hf O O O Hf O Hf Hf O O O Hf Hf O Hf O Hf O O Hf O O O Hf O Hf Hf Hf O Hf O O O O O Ge O O O O O O Ge Ge O O Ge O O Ge Ge Al O Al O", "tags": "11000011000111110101000110110001100010001001010111000100100101010110100021211122221122221212212211122111121222221212111121122122212211111212211111111111111111111111111", "positions_angstrom": [[0.49, 7.236, 12.596], [0.768, 1.214, 9.429], [7.84, 9.416, 5.804], [8.157, 5.403, 7.593], [1.144, 0.239, 6.051], [3.814, 4.537, 5.791], [6.513, 10.486, 13.512], [6.525, 0.961, 9.909], [5.002, 1.686, 6.326], [2.759, 5.348, 6.754], [5.724, 2.92, 5.58], [4.522, 9.637, 15.202], [4.24, 9.953, 9.886], [2.979, 9.929, 10.921], [9.305, 3.685, 12.353], [6.51, 9.188, 10.91], [7.448, 3.324, 9.102], [0.644, 8.488, 11.552], [1.737, 1.59, 8.173], [2.178, 8.499, 10.992], [8.158, 5.497, 5.966], [0.932, 2.723, 5.853], [3.029, 6.828, 6.172], [9.414, 4.971, 9.905], [9.713, 9.949, 13.55], [9.995, 9.21, 8.856], [10.067, 8.515, 10.329], [1.331, 7.08, 13.989], [6.322, 9.556, 6.37], [4.019, 7.942, 6.788], [8.679, 4.283, 8.644], [5.14, 5.741, 10.182], [0.478, 9.781, 12.536], [1.177, 5.092, 6.653], [6.14, 9.698, 7.988], [0.122, 8.522, 5.808], [2.166, 5.679, 13.888], [4.744, 5.787, 8.65], [5.435, 4.437, 6.035], [9.903, 0.354, 8.906], [6.952, 6.98, 14.336], [5.652, 0.36, 5.71], [0.051, 3.935, 6.43], [6.803, 4.61, 11.726], [9.838, 3.474, 7.825], [5.118, 3.147, 10.236], [8.956, 8.503, 7.844], [1.823, 0.454, 10.413], [2.186, 2.394, 14.766], [6.144, 2.373, 9.237], [4.578, 7.365, 8.224], [5.369, 8.294, 5.956], [9.338, 4.465, 5.477], [6.905, 9.263, 12.509], [8.583, 6.984, 5.566], [2.973, 9.179, 6.697], [0.171, 2.437, 10.271], [1.333, 9.26, 6.654], [5.412, 1.902, 7.871], [4.161, 4.488, 12.335], [9.041, 8.372, 6.222], [3.538, 10.211, 12.442], [1.845, 1.586, 6.553], [5.989, 5.996, 15.292], [5.596, 4.886, 7.597], [5.319, 4.462, 11.176], [5.86, 10.004, 9.624], [3.397, 1.702, 6.143], [9.59, 1.077, 13.694], [3.217, 5.222, 8.336], [0.969, 8.95, 8.211], [6.674, 5.241, 5.336], [6.496, 7.685, 23.237], [9.447, 5.931, 19.92], [10.453, 5.947, 23.611], [7.652, 7.926, 15.487], [8.157, 2.208, 18.095], [9.458, 3.774, 17.745], [2.394, 9.443, 23.658], [5.199, 9.434, 23.607], [2.713, 4.188, 21.834], [10.494, 4.199, 21.648], [4.082, 9.406, 19.966], [8.295, 1.68, 16.081], [2.395, 5.937, 23.652], [7.969, 0.689, 21.846], [6.495, 0.686, 23.234], [7.641, 9.439, 23.664], [0.035, 4.316, 19.465], [10.5, 0.69, 21.651], [5.421, 1.842, 15.635], [10.445, 2.45, 23.602], [2.719, 0.688, 21.843], [1.227, 9.463, 19.35], [5.25, 7.68, 21.649], [7.972, 7.693, 21.853], [0.289, 0.664, 19.606], [6.244, 4.164, 17.239], [8.875, 6.052, 16.67], [5.242, 4.185, 21.641], [2.389, 2.442, 23.653], [4.117, 2.43, 20.096], [5.34, 3.756, 15.444], [9.298, 0.57, 18.273], [5.238, 0.597, 19.428], [0.002, 7.704, 21.658], [3.913, 1.064, 18.03], [7.966, 4.194, 21.841], [3.833, 5.937, 22.124], [7.636, 2.439, 23.652], [9.084, 5.943, 22.137], [1.245, 4.191, 23.231], [6.959, 6.146, 17.165], [5.248, 0.681, 21.646], [9.557, 8.22, 17.744], [5.198, 5.93, 23.603], [7.932, 9.397, 18.484], [6.551, 9.443, 19.872], [0.139, 7.801, 19.529], [5.433, 4.162, 19.481], [5.194, 2.438, 23.6], [9.258, 9.311, 20.083], [3.66, 4.126, 18.298], [1.251, 7.693, 23.241], [1.246, 0.692, 23.236], [1.29, 4.978, 17.656], [3.835, 9.438, 22.13], [7.641, 5.936, 23.662], [9.079, 2.443, 22.128], [6.475, 5.855, 19.17], [10.451, 9.451, 23.622], [3.83, 2.439, 22.123], [6.724, 0.344, 17.653], [8.107, 6.055, 13.669], [6.57, 2.431, 19.341], [6.162, 0.148, 15.473], [3.782, 7.07, 17.946], [6.491, 4.187, 23.229], [10.389, 4.838, 16.202], [9.088, 9.443, 22.142], [2.72, 7.69, 21.846], [5.148, 7.737, 19.465], [9.363, 2.549, 19.959], [1.475, 6.161, 19.708], [6.73, 3.529, 14.091], [1.927, 2.912, 13.231], [2.353, 0.788, 14.773], [7.888, 4.398, 13.116], [6.5, 7.988, 17.848], [0.743, 2.663, 15.621], [0.324, 6.752, 15.279], [9.248, 3.915, 14.791], [3.322, 3.38, 15.358], [1.386, 4.767, 11.274], [10.345, 3.971, 10.996], [2.825, 5.76, 18.597], [4.094, 5.867, 20.068], [9.886, 9.262, 14.99], [9.543, 2.195, 14.994], [6.268, 7.89, 13.19], [1.381, 2.348, 19.14], [2.434, 4.475, 12.633], [3.166, 9.861, 14.134], [9.443, 7.831, 15.952], [8.525, 9.245, 12.676], [3.065, 2.432, 18.653], [2.264, 8.357, 14.288]]}, "structure_after_r2SCAN": {"cell_angstrom": [10.5, 10.5, 29.0], "elements": "O Si O O O O O O Si Si O O O Si O O O Si O O Si O O O Si Si O Si Si Si Si O O O O O O Si Si O Si O Si O O O O O Si Si O O O Si O O O Si O O Si O Si O O Si Si O O O O O Hf O O O Hf O O O O O O O O O Hf O Hf O O O O O O O Hf O O O O O Hf O Hf O O O Hf O Hf Hf Hf O O O Hf O Hf Hf O O O Hf Hf O Hf O Hf O O Hf O O O Hf O Hf Hf Hf O Hf O O O O O Ge O O O O O O Ge Ge O O Ge O O Ge Ge Al O Al O", "tags": "11000011000111110101000110110001100010001001010111000100100101010110100021211122221122221212212211122111121222221212111121122122212211111212211111111111111111111111111", "positions_angstrom": [[0.532, 7.056, 12.438], [0.775, 1.189, 9.414], [7.84, 9.416, 5.804], [8.157, 5.403, 7.593], [1.144, 0.239, 6.051], [3.814, 4.537, 5.791], [6.528, 10.368, 13.347], [6.521, 0.949, 9.913], [5.002, 1.686, 6.326], [2.759, 5.348, 6.754], [5.724, 2.92, 5.58], [4.501, 9.5, 15.045], [4.227, 9.964, 9.826], [2.966, 9.859, 10.842], [9.322, 3.62, 12.231], [6.508, 9.105, 10.777], [7.448, 3.324, 9.102], [0.678, 8.35, 11.45], [1.737, 1.59, 8.173], [2.197, 8.41, 10.867], [8.158, 5.497, 5.966], [0.932, 2.723, 5.853], [3.029, 6.828, 6.172], [9.442, 4.992, 9.874], [9.672, 9.782, 13.398], [9.995, 9.21, 8.856], [10.06, 8.444, 10.281], [1.315, 6.898, 13.858], [6.322, 9.556, 6.37], [4.019, 7.942, 6.788], [8.679, 4.283, 8.644], [5.071, 5.724, 10.198], [0.5, 9.599, 12.48], [1.177, 5.092, 6.653], [6.14, 9.698, 7.988], [0.122, 8.522, 5.808], [2.081, 5.453, 13.833], [4.744, 5.787, 8.65], [5.435, 4.437, 6.035], [9.903, 0.354, 8.906], [6.89, 6.863, 14.137], [5.652, 0.36, 5.71], [0.051, 3.935, 6.43], [6.823, 4.609, 11.609], [9.838, 3.474, 7.825], [5.096, 3.121, 10.212], [8.956, 8.503, 7.844], [1.798, 0.392, 10.394], [2.086, 2.194, 14.548], [6.149, 2.36, 9.233], [4.578, 7.365, 8.224], [5.369, 8.294, 5.956], [9.338, 4.465, 5.477], [6.896, 9.137, 12.362], [8.583, 6.984, 5.566], [2.973, 9.179, 6.697], [0.184, 2.409, 10.243], [1.333, 9.26, 6.654], [5.412, 1.902, 7.871], [4.196, 4.392, 12.363], [9.041, 8.372, 6.222], [3.523, 10.089, 12.364], [1.845, 1.586, 6.553], [5.9, 5.863, 15.033], [5.596, 4.886, 7.597], [5.318, 4.429, 11.146], [5.845, 10.005, 9.583], [3.397, 1.702, 6.143], [9.512, 0.913, 13.434], [3.217, 5.222, 8.336], [0.969, 8.95, 8.211], [6.674, 5.241, 5.336], [6.431, 7.444, 22.932], [9.37, 5.685, 19.625], [10.388, 5.705, 23.306], [7.578, 7.792, 15.303], [8.102, 1.99, 17.844], [9.381, 3.558, 17.459], [2.33, 9.201, 23.353], [5.134, 9.193, 23.302], [2.648, 3.946, 21.529], [10.429, 3.957, 21.342], [4.005, 9.179, 19.66], [8.193, 1.462, 15.819], [2.33, 5.695, 23.347], [7.904, 0.447, 21.541], [6.43, 0.444, 22.929], [7.576, 9.198, 23.359], [-0.036, 4.089, 19.172], [10.435, 0.448, 21.346], [5.341, 1.734, 15.388], [10.38, 2.208, 23.296], [2.654, 0.446, 21.538], [1.166, 9.216, 19.05], [5.185, 7.438, 21.344], [7.907, 7.451, 21.548], [0.219, 0.404, 19.298], [6.107, 4.009, 16.959], [8.78, 5.846, 16.423], [5.177, 3.943, 21.336], [2.324, 2.2, 23.348], [4.039, 2.188, 19.784], [5.219, 3.637, 15.149], [9.223, 0.333, 17.973], [5.164, 0.373, 19.13], [-0.063, 7.462, 21.353], [3.851, 0.822, 17.726], [7.901, 3.952, 21.536], [3.768, 5.695, 21.819], [7.571, 2.197, 23.347], [9.019, 5.701, 21.832], [1.18, 3.95, 22.926], [6.871, 5.955, 16.915], [5.183, 0.44, 21.341], [9.474, 7.985, 17.507], [5.133, 5.689, 23.298], [7.854, 9.175, 18.22], [6.493, 9.233, 19.613], [0.078, 7.565, 19.246], [5.348, 3.941, 19.161], [5.129, 2.196, 23.295], [9.204, 9.09, 19.792], [3.553, 3.885, 18.012], [1.186, 7.451, 22.936], [1.181, 0.45, 22.93], [1.203, 4.758, 17.374], [3.77, 9.196, 21.824], [7.576, 5.694, 23.357], [9.014, 2.201, 21.822], [6.397, 5.64, 18.914], [10.386, 9.209, 23.317], [3.764, 2.197, 21.818], [6.655, 0.149, 17.411], [8.098, 5.963, 13.534], [6.499, 2.231, 19.05], [6.125, 0.058, 15.29], [3.7, 6.821, 17.635], [6.426, 3.945, 22.924], [10.306, 4.662, 15.936], [9.023, 9.201, 21.836], [2.655, 7.449, 21.541], [5.046, 7.508, 19.164], [9.293, 2.304, 19.66], [1.402, 5.916, 19.431], [6.657, 3.391, 13.856], [1.908, 2.708, 12.999], [2.234, 0.591, 14.631], [7.887, 4.296, 12.996], [6.393, 7.783, 17.594], [0.619, 2.498, 15.34], [0.24, 6.605, 15.088], [9.087, 3.734, 14.602], [3.202, 3.191, 15.15], [1.458, 4.701, 11.166], [10.384, 3.957, 10.916], [2.738, 5.518, 18.295], [4.006, 5.634, 19.762], [9.805, 9.139, 14.858], [9.43, 2.014, 14.737], [6.211, 7.771, 12.998], [1.306, 2.09, 18.829], [2.447, 4.309, 12.54], [3.117, 9.687, 14.026], [9.359, 7.652, 15.729], [8.511, 9.046, 12.527], [2.986, 2.184, 18.34], [2.269, 8.149, 14.183]]}, "run_times": ["melt and quench of 2 cells with the learned potential PET-MAD, 64 runs (167 atoms): 1,915 to 5,042 s each on 4 vCPUs (AMD EPYC, Intel Xeon).", "r²SCAN relaxation, 128 runs (167 atoms): 102 to 1,306 s each on 16 vCPUs (AMD EPYC, Intel Xeon).", "HSE06 single point, 4 runs (167 atoms): 376 to 426 s each on 16 vCPUs (AMD EPYC)."]}